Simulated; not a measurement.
{"formula": "Cu2Cr3TaS8", "space_group": "Pmna", "property": "magnetic ground state among collinear orders", "method": {"name": "r²SCAN", "program": "dft", "known_error": "On insulators without a U in our tests, it told rightly whether a magnet has a net moment or is an antiferromagnet in 124 of 135, missed measured ordered moments by 0.4 μB on average, and gave an order to 9 of 22 that really have none. Its competing phases and elements may have used any of our builds. Put on one zero, their energies agreed within 0.13 meV per atom in nine of ten, but about one magnetic run in fifty ended in another state."}, "notes": ["The moments are spins alone, and a site's is that within a sphere whose radius is about 0.4 of its atom's shortest bond.", "A label such as Cr2 counts that element's sites, in the structure's order.", "The values with spin–orbit coupling rest on a further run, with no atom moved and the spins started along c. All the others leave it out."], "caution": "Some of these results are doubtful; see the notes after them.", "structure": {"cell": {"a": 7.086, "b": 6.976, "c": 9.936}, "sites": [["Cu", "4h", 0, 0.2346, 0.3735], ["Cr", "2a", 0, 0, 0], ["Cr", "4g", 0.25, 0.7451, 0.25], ["Ta", "2d", 0, 0.5, 0], ["S", "4h", 0, 0.025, 0.7594], ["S", "4h", 0, 0.4948, 0.7541], ["S", "8i", 0.2401, 0.2469, 0.9936]], "relaxed_in": "r²SCAN", "starting_structure": "a calculated one from the Materials Project"}, "values": {"magnetic_order": "antiferromagnetic", "kind_of_order_is_decided_in_this_method": true, "net_moment_μB_per_formula_unit": 0.0, "site_moments_μB": {"Cr2": [2.74, -2.74], "Cr1": [2.73, -2.73], "S1": [0.07, -0.07], "S3": [0.04, -0.04]}, "with_spin_orbit": {"sizes_of_spin_moments_μB": {"Cr": 2.73}}, "without_it_on_the_same_k_points": {"sizes_of_spin_moments_μB": {"Cr": 2.74}}, "list_of_orders": [{"order": "the ground state's order (spins opposed in none of the Cr1–Cr2 pairs at 3.53 Å, all at 6.04 Å and none of the Cr1–Cr1 pairs at 6.11 Å)", "energy_meV_per_magnetic_atom": -8.5}, {"order": "parallel spins", "energy_meV_per_magnetic_atom": 0}, {"order": "spins opposed in half of the Cr1–Cr2 pairs at 3.53 Å, half at 6.04 Å and none of the Cr1–Cr1 pairs at 6.11 Å", "energy_meV_per_magnetic_atom": 1.9}, {"order": "spins opposed in all of the Cr1–Cr2 pairs at 3.53 Å, none at 6.04 Å and none of the Cr1–Cr1 pairs at 6.11 Å", "energy_meV_per_magnetic_atom": 16.1}]}, "ground_state": {"method": "r²SCAN", "program": "dft", "energy_above_hull_meV_per_atom": 0}, "notes_on_the_results": {"notes": ["By their coarse meshes of k-points, the list's energies can be several meV off.", "The crystal's relaxation began in space group P222_1 with 28 atoms in the primitive cell, and ended within 0.03 Å of the higher symmetry of space group Pmna.", "Spins are parallel out to 3.54 Å, and opposed in all of the Cr1–Cr2 pairs at 6.03 Å and in all of the Cr2–Cr2 pairs at 6.03 Å. The spins form (010) layers 1.8 to 3.4 Å apart, three up and three down.", "This is the lowest state found from 18 collinear starts. The list's distances and energies, per Cr, are from rougher runs with fewer k-points, on the structure relaxed from parallel spins. With the two compared states relaxed and with the full k-points, this state lies 8.9 meV per Cr below parallel spins. The list leaves out further states, from +2.6 up.", "The ground state's band edges weren't searched for again with spin–orbit coupling, so its gap with that may be too wide.", "Calculated moments can open a gap as narrow as this crystal's in one that is really a metal, as r²SCAN's do in TaSe₂, though a real gap may also be wider."]}}